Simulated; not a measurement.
{"series": "Ions by the loss of O from COBrₙ, in the gas", "what_changes": "the number of Br ligands, n", "about": "These values are gathered from the members' own records, and the series may have further members that aren't given here. A pair of members is compared in the methods that have both. The methods disagree on it if two put it in opposite orders, each by more than any stated margin, and it's otherwise too close to tell if one is within that margin. Signs are counted likewise. A percentage is null where the mean size is within the margin. Agreement between methods doesn't show that they're right.", "quantities": [{"quantity": "the threshold at 0 K of dissociative attachment, with the electron on what is lost, in eV", "methods_and_checks": ["A threshold is the least energy that an electron has to bring for the parts at rest, with no barrier or resonance calculated, and a negative one means that the step gives out energy. Single points in PySCF, in a triple-zeta basis with diffuse functions (quadruple zeta for CCSD(T)), on ωB97X-D3(BJ) structures, with a shared spin–orbit shift and, unless the value is vertical, zero-point energy. A member may never have been made. Each ion has the lowest form that any start reached. Other isomers weren't searched for, and may lie lower. Thresholds of attachment aren't checked against measurements."], "members": [{"member": "e⁻ + CO → C + O⁻", "ωB97M-V": 9.66, "PBE0-D3(BJ)": 9.56, "r²SCAN-D4": 9.43, "B2GP-PLYP-D3(BJ)": 9.56, "CCSD(T)": 9.61}, {"member": "e⁻ + COBr → CBr + O⁻", "ωB97M-V": 6.19, "PBE0-D3(BJ)": 6.21, "r²SCAN-D4": 6.18, "B2GP-PLYP-D3(BJ)": 6.2, "CCSD(T)": 6.12}, {"member": "e⁻ + COBr2 → CBr2 + O⁻", "ωB97M-V": 5.84, "PBE0-D3(BJ)": 5.96, "r²SCAN-D4": 5.9, "B2GP-PLYP-D3(BJ)": 5.91, "CCSD(T)": 5.78}], "agreement": {"margin": 0.05, "all methods": {"on_each_member's_sign": {"agree": 3, "disagree": 0}, "on_each_pair's_order": {"agree": 3, "disagree": 0}}, "PBE0-D3(BJ) against ωB97M-V": {"on_each_member's_sign": {"agree": 3, "disagree": 0}, "on_each_pair's_order": {"agree": 3, "disagree": 0}, "mean_difference": 0.0133, "mean_absolute_difference_as_percent_of_the_mean_size": 1.1, "mean_absolute_difference_in_changes_between_members_as_percent_of_their_mean_size": 5.8}, "r²SCAN-D4 against ωB97M-V": {"on_each_member's_sign": {"agree": 3, "disagree": 0}, "on_each_pair's_order": {"agree": 3, "disagree": 0}, "mean_difference": -0.06, "mean_absolute_difference_as_percent_of_the_mean_size": 1.4, "mean_absolute_difference_in_changes_between_members_as_percent_of_their_mean_size": 7.6}, "B2GP-PLYP-D3(BJ) against ωB97M-V": {"on_each_member's_sign": {"agree": 3, "disagree": 0}, "on_each_pair's_order": {"agree": 3, "disagree": 0}, "mean_difference": -0.00667, "mean_absolute_difference_as_percent_of_the_mean_size": 0.8, "mean_absolute_difference_in_changes_between_members_as_percent_of_their_mean_size": 4.5}, "CCSD(T) against ωB97M-V": {"on_each_member's_sign": {"agree": 3, "disagree": 0}, "on_each_pair's_order": {"agree": 3, "disagree": 0}, "mean_difference": -0.06, "mean_absolute_difference_as_percent_of_the_mean_size": 0.8, "mean_absolute_difference_in_changes_between_members_as_percent_of_their_mean_size": 0.5}}}, {"quantity": "the threshold at 0 K of dissociative ionisation, in eV", "methods_and_checks": ["A threshold is the least energy that an electron has to bring for the parts at rest, with no barrier or resonance calculated, and a negative one means that the step gives out energy. Single points in PySCF, in a triple-zeta basis with diffuse functions (quadruple zeta for CCSD(T)), on ωB97X-D3(BJ) structures, with a shared spin–orbit shift and, unless the value is vertical, zero-point energy. A member may never have been made. Each ion has the lowest form that any start reached. Other isomers weren't searched for, and may lie lower. The check that follows covers only the members that are marked as within it. On 16 measured thresholds of dissociative ionisation (of halomethanes, three hydrides and three carbonyls), ωB97M-V is off by a mean of 0.25 eV (2.1%), which passes the limit of 3% that was set beforehand, as do its trends."], "members": [{"member": "e⁻ + CO → C⁺ + O + 2 e⁻", "ωB97M-V": 22.43, "PBE0-D3(BJ)": 22.43, "r²SCAN-D4": 22.58, "B2GP-PLYP-D3(BJ)": 22.26, "CCSD(T)": 22.2}, {"member": "e⁻ + COBr → CBr⁺ + O + 2 e⁻", "ωB97M-V": 16.34, "PBE0-D3(BJ)": 16.49, "r²SCAN-D4": 16.6, "B2GP-PLYP-D3(BJ)": 16.3, "CCSD(T)": 16.14}, {"member": "e⁻ + COBr2 → CBr2⁺ + O + 2 e⁻", "ωB97M-V": 16.11, "PBE0-D3(BJ)": 15.95, "r²SCAN-D4": 15.97, "B2GP-PLYP-D3(BJ)": 15.93, "CCSD(T)": 16.01}], "agreement": {"margin": 0.05, "all methods": {"on_each_member's_sign": {"agree": 3, "disagree": 0}, "on_each_pair's_order": {"agree": 3, "disagree": 0}}, "PBE0-D3(BJ) against ωB97M-V": {"on_each_member's_sign": {"agree": 3, "disagree": 0}, "on_each_pair's_order": {"agree": 3, "disagree": 0}, "mean_difference": -0.00333, "mean_absolute_difference_as_percent_of_the_mean_size": 0.6, "mean_absolute_difference_in_changes_between_members_as_percent_of_their_mean_size": 4.9}, "r²SCAN-D4 against ωB97M-V": {"on_each_member's_sign": {"agree": 3, "disagree": 0}, "on_each_pair's_order": {"agree": 3, "disagree": 0}, "mean_difference": 0.09, "mean_absolute_difference_as_percent_of_the_mean_size": 1.0, "mean_absolute_difference_in_changes_between_members_as_percent_of_their_mean_size": 6.3}, "B2GP-PLYP-D3(BJ) against ωB97M-V": {"on_each_member's_sign": {"agree": 3, "disagree": 0}, "on_each_pair's_order": {"agree": 3, "disagree": 0}, "mean_difference": -0.13, "mean_absolute_difference_as_percent_of_the_mean_size": 0.7, "mean_absolute_difference_in_changes_between_members_as_percent_of_their_mean_size": 2.2}, "CCSD(T) against ωB97M-V": {"on_each_member's_sign": {"agree": 3, "disagree": 0}, "on_each_pair's_order": {"agree": 3, "disagree": 0}, "mean_difference": -0.177, "mean_absolute_difference_as_percent_of_the_mean_size": 1.0, "mean_absolute_difference_in_changes_between_members_as_percent_of_their_mean_size": 2.1}}}, {"quantity": "the threshold at 0 K of dissociative attachment, with the electron on what remains, in eV", "methods_and_checks": ["A threshold is the least energy that an electron has to bring for the parts at rest, with no barrier or resonance calculated, and a negative one means that the step gives out energy. Single points in PySCF, in a triple-zeta basis with diffuse functions (quadruple zeta for CCSD(T)), on ωB97X-D3(BJ) structures, with a shared spin–orbit shift and, unless the value is vertical, zero-point energy. A member may never have been made. Each ion has the lowest form that any start reached. Other isomers weren't searched for, and may lie lower. Thresholds of attachment aren't checked against measurements."], "members": [{"member": "e⁻ + CO → C⁻ + O", "ωB97M-V": 9.8, "PBE0-D3(BJ)": 9.51, "r²SCAN-D4": 9.43, "B2GP-PLYP-D3(BJ)": 9.76, "CCSD(T)": 9.76}, {"member": "e⁻ + COBr → CBr⁻ + O", "ωB97M-V": 6.2, "PBE0-D3(BJ)": 6.03, "r²SCAN-D4": 6.04, "B2GP-PLYP-D3(BJ)": 6.11, "CCSD(T)": 6.06}, {"member": "e⁻ + COBr2 → CBr2⁻ + O", "ωB97M-V": 5.42, "PBE0-D3(BJ)": 5.31, "r²SCAN-D4": 5.3, "B2GP-PLYP-D3(BJ)": 5.33, "CCSD(T)": 5.25}], "agreement": {"margin": 0.05, "all methods": {"on_each_member's_sign": {"agree": 3, "disagree": 0}, "on_each_pair's_order": {"agree": 3, "disagree": 0}}, "PBE0-D3(BJ) against ωB97M-V": {"on_each_member's_sign": {"agree": 3, "disagree": 0}, "on_each_pair's_order": {"agree": 3, "disagree": 0}, "mean_difference": -0.19, "mean_absolute_difference_as_percent_of_the_mean_size": 2.7, "mean_absolute_difference_in_changes_between_members_as_percent_of_their_mean_size": 4.1}, "r²SCAN-D4 against ωB97M-V": {"on_each_member's_sign": {"agree": 3, "disagree": 0}, "on_each_pair's_order": {"agree": 3, "disagree": 0}, "mean_difference": -0.217, "mean_absolute_difference_as_percent_of_the_mean_size": 3.0, "mean_absolute_difference_in_changes_between_members_as_percent_of_their_mean_size": 5.7}, "B2GP-PLYP-D3(BJ) against ωB97M-V": {"on_each_member's_sign": {"agree": 3, "disagree": 0}, "on_each_pair's_order": {"agree": 3, "disagree": 0}, "mean_difference": -0.0733, "mean_absolute_difference_as_percent_of_the_mean_size": 1.0, "mean_absolute_difference_in_changes_between_members_as_percent_of_their_mean_size": 1.1}, "CCSD(T) against ωB97M-V": {"on_each_member's_sign": {"agree": 3, "disagree": 0}, "on_each_pair's_order": {"agree": 3, "disagree": 0}, "mean_difference": -0.117, "mean_absolute_difference_as_percent_of_the_mean_size": 1.6, "mean_absolute_difference_in_changes_between_members_as_percent_of_their_mean_size": 3.0}}}]}